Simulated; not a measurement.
{"formula": "W1.25V3.75Si3", "space_group": "I4/mcm", "property": "random alloy", "of": {"alloy": "(W1-xVx)5Si3", "x": 0.75}, "method": {"name": "r²SCAN on a special quasirandom cell of 64 atoms, at 0 K and without the entropy of mixing", "program": "The DFT code, and icet 4.0 for the arrangement", "known_error": "We have no test on such alloys, and in our tests on eight alloys of two metals, the mixing energy missed the measured or fitted one by 17 meV per atom on average, and by 48 in Cu–Au."}, "notes": ["Neither end member was found to have moments, and the cell was calculated without spin.", "W is spread evenly over 2 kinds of site, though real atoms may prefer one.", "The formation energy is relative to bcc V, bcc W and diamond Si."], "structure": {"cell": {"a": 9.425, "c": 4.758}, "sites": [[{"W": 0.25, "V": 0.75}, "4b", 0, 0.5, 0.25], [{"W": 0.25, "V": 0.75}, "16k", 0.0741, 0.2246, 0], ["Si", "4a", 0, 0, 0.25], ["Si", "8h", 0.1672, 0.6672, 0]], "relaxed_in": "r²SCAN", "starting_structure": "one between the relaxed W5Si3 and V5Si3, both begun in the structure of W5Si3, which is a calculated one from the Materials Project"}, "values": {"mixing_energy_meV_per_atom": -29.5, "interaction_parameter_eV_per_shared_site": -0.251, "formation_energy_eV_per_atom": -0.535, "density_g_per_cm3": 7.94, "volume_Å3_per_atom": 13.21, "volume_above_vegards_law_percent": 0.2}, "ground_state": {"method": "r²SCAN", "program": "dft", "energy_above_hull_meV_per_atom": 0}, "notes_on_the_results": {"notes": ["Among measured and predicted phases the hull is of V3W2Si3 (Ibam) and V5Si3 (I4/mcm), and lies 29 meV per atom below the end members in this structure, from which the mixing energy is taken.", "The mixing energy takes the end members on the cell's own k-points, and would be −29.4 meV per atom with them on their usual meshes. In our tests on small cells of metals, the k-points left errors of up to 4 meV per atom in the mixing energy.", "The structure is the supercell's average, in W5Si3's symmetry, and the atoms lie up to 0.08 Å from its sites. A learned potential took the relaxation's first steps, and DFT finished it."]}, "run_times": {"this_property": ["r²SCAN single point, 5 runs (16 atoms): from 12 s (45 k-points, spin-polarised) to 18 s (160 k-points, light settings) on 4 vCPUs, summing to 76 s.", "r²SCAN relaxation, 2 runs (16 atoms, 4 steps): 20 s (160 k-points) and 30 s (375 k-points) on 4 vCPUs (Intel Xeon 6975P-C).", "r²SCAN single point with band energies (16 atoms, 192 k-points, bands at 129 k-points): 23 s on 4 vCPUs (AMD EPYC 9R45).", "r²SCAN single point with density of states (16 atoms, 81 k-points, 648-point k-mesh for the density of states): 31 s on 4 vCPUs (Intel Xeon Platinum 8259CL).", "r²SCAN+SOC single point with density of states (16 atoms, 81 k-points, 648-point k-mesh for the density of states): 45 s on 4 vCPUs (AMD EPYC 9R45).", "The learned potential PET-OMat, first guess at the structure, which DFT may not use (16 atoms): 12 s on 4 vCPUs (Intel Xeon).", "r²SCAN single point, 6 runs (16 atoms): from 8 s (160 k-points, light settings) to 29 s (160 k-points, spin-polarised, light settings) on 4 vCPUs (Intel Xeon), summing to 1.9 min.", "r²SCAN single point, 13 runs: from 7 s (16 atoms, 160 k-points, spin-polarised, light settings) to 2.8 min (64 atoms, 120 k-points) on 16 vCPUs, summing to 6.7 min.", "r²SCAN relaxation, 2 runs: 12 s (16 atoms, 180 k-points, 6 steps) and 3.0 min (64 atoms, 48 k-points, 4 steps) on 16 vCPUs (Intel Xeon).", "r²SCAN single point with band energies (16 atoms, 320 k-points, bands at 129 k-points): 17 s on 16 vCPUs (Intel Xeon).", "The learned potential PET-MAD, relaxations of the shaken end members, with the choice of their supercell (64 atoms): 43 s on 4 vCPUs (AMD EPYC).", "icet and the learned potential PET-MAD, search for a special quasirandom structure, and its relaxation to start DFT from (64 atoms): 49 s on 4 vCPUs (AMD EPYC).", "Together these used 3.2 vCPU-hours.", "Of these, the runs added for a random alloy's supercell (methods run: r²SCAN, a learned potential) used 3.1 vCPU-hours.", "A calculation may also rest on runs that weren't added for it.", "Its runs, timed or not, include those on its pure end members."]}}